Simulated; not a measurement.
{"formula": "CuBS2", "space_group": "I-42d", "property": "point defect", "of": {"defect": "Cr on Cu's site"}, "method": {"name": "DD-RSH-CAM supercell at one k-point, with the atoms held where r²SCAN left them after a search in PBEsol, and corrected for its size", "program": "Our DFT code for the hybrid's energies, with VASP 6.6.1 for the search and the defect's orbitals, our DFT code for the band gap and the permittivities, and pydefect 0.10.1 for the correction", "known_error": "Only four levels of V to Ni in semiconductors were checked, which were 0.5 eV from measured ones on average and up to 1.2. Those checks against measurement, and any on this hybrid's levels in the notes, took its energies from VASP, and weren't repeated with our DFT code's, which are used here."}, "notes": ["Charges from +3 to −3 were calculated, in a supercell of 64 atoms whose images lie 10.0 Å apart. There, at one mean-value k-point, away from Γ, VASP relaxed 38 defect structures with PBEsol, and then, with r²SCAN, the best at each charge that the defect held. A relaxation stops, often at its first step in the second functional, once it is predicted to gain under 4 meV more in the first or 8 meV in the second, and that gain is counted. One that runs out of steps may have up to 50 meV left. The size correction (after Kumagai and Oba) uses a static permittivity of 9.0 to 9.2 by axis.", "Where Cr has a partly filled d or f shell, its levels are less sure, since its structures and spins are r²SCAN's, and a hybrid too can misplace such a shell.", "Only the nearest neighbours are listed, so longer bonds may be left out.", "The remaining notes are on the crystal's structure and ground state.", "r²SCAN puts Cu's and Ag's filled d levels too high, so such a compound's gap is typically 0.6 to 1.1 eV too narrow, and can close."], "values": {"host_band_gap_eV": 3.12, "stable_charges": [1, 0], "transition_levels": [{"charges": "+1/0", "above_valence_band_eV": 1.65, "below_conduction_band_eV": 1.47}]}, "structure": {"cell": {"a": 4.988, "c": 9.042}, "sites": [["Cu", "4a", 0, 0, 0], ["B", "4b", 0, 0, 0.5], ["S", "8d", 0.303, 0.25, 0.125]], "relaxed_in": "r²SCAN", "starting_structure": "a calculated one from the Materials Project"}, "ground_state": {"method": "r²SCAN", "program": "our DFT code", "energy_above_hull_meV_per_atom": 0, "magnetic_order": "none"}, "notes_on_the_results": {"notes": ["VASP then ran DD-RSH-CAM on three of the defect's structures and on the perfect cell, with the atoms held. Those are the states that were stable in r²SCAN or might become so, and the hybrid hasn't tested any other charge. The valence-band top is the perfect cell's highest level, moved by r²SCAN's step from its k-point to the true top, and the gap of 3.1 eV is DD-RSH-CAM's by our DFT code. DD-RSH-CAM's share of exact exchange falls from 100% at short range to 13% at long range, which is the inverse of the crystal's electronic permittivity, and is half way between at 0.3 Å. In our tests DD-RSH-CAM gives Cu₂O its measured gap, but makes those of CuCl, CuBr and CuI 0.5 to 0.8 eV too wide. Our DFT code then ran each of VASP's DD-RSH-CAM supercells again, with its own PAW files, starting from VASP's spins, and sought no other spin. The hybrid's energies and forces, the potentials for its size corrections and the perfect cell's levels are all our DFT code's. VASP's runs give only the shapes and heights of the defect's orbitals, which decide whether a state counts, and the atoms' shares of the spin.", "As the Fermi level rises through the gap, the defect's charge goes from +1 to 0. (+1/0) lies 1.65 eV above the valence-band top and 1.47 eV below the conduction-band bottom. No negative state was found to be stable in the gap.", "Counting from the valence-band top, the study from r²SCAN's energies, in HSE06's gap of 2.8 eV, has (+1/0) at 1.26 eV. That puts (+1/0) 1.51 eV below HSE06's conduction-band bottom.", "At a charge of +1, with four unpaired electrons and 94% of the atoms' spin on one Cr, it has 4 S at 2.33 Å, where Cu had 4 S at 2.26 Å. At a charge of 0, with five unpaired electrons and 93% of the atoms' spin on one Cr, it has 4 S at 2.35 Å, where Cu had 4 S at 2.26 Å."]}, "run_times": {"this_property": ["Our DFT code, r²SCAN DFPT permittivity and Born charges with their ground state (8 atoms, 128 k-points, 128-point k-mesh for the density and further k-points of its own for the field's response): 16 s on 4 vCPUs (AMD EPYC).", "Our DFT code, RPA@r²SCAN dielectric matrix at one q-point with its ground state (8 atoms, 9 k-points, 1,010 empty bands, 150 eV screening cutoff): 18 s on 16 vCPUs (AMD EPYC).", "Our DFT code, DD-RSH-CAM single point (8 atoms, 75 k-points): 14 s on 16 vCPUs (AMD EPYC).", "Our DFT code, DD-RSH-CAM's screened stand-in single point with band energies (8 atoms, 75 k-points, bands at 2 k-points): 26 s on 16 vCPUs (AMD EPYC).", "Our DFT code, r²SCAN single point (8 atoms, 75 k-points): 4 s on 4 vCPUs (AMD EPYC).", "Our DFT code, HSE06 single point with band energies (8 atoms, 75 k-points, bands at 2 k-points): 20 s on 16 vCPUs (AMD EPYC).", "Our DFT code, r²SCAN single point with band energies (8 atoms, 6×6×6 k-mesh, bands at 4 k-points): 6 s on 4 vCPUs (AMD EPYC).", "Our DFT code, r²SCAN DFPT Γ-point phonons, permittivity and Born charges with their ground state (8 atoms, 128 k-points, 128-point k-mesh for the density and further k-points of its own for the field's response): 12 s on 16 vCPUs (AMD EPYC).", "pydefect, finite-size charge corrections, 45 runs: 2 to 3 s each on 4 vCPUs, summing to 1.8 min.", "Our DFT code, DD-RSH-CAM single point of a supercell, 4 runs (64 atoms, 1 k-point): from 2.2 min to 17 min (both of those: spin-polarised) on 4 vCPUs (Intel Xeon), summing to 35 min.", "Its runs, timed or not, include those on the perfect crystal, and the semilocal search for the defect's structures."]}}